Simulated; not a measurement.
{"formula": "Ac2Ge2O7", "space_group": "P1", "property": "electric field gradients and quadrupole couplings", "method": {"name": "r²SCAN", "program": "dft", "known_error": "In our tests on 74 crystals, 83 quadrupole couplings of various elements lay typically 10% from the measured ones, and within 25% four times in five, though small ones can be far off."}, "notes": ["The gradients are for atoms at rest. Vzz is the tensor's principal value of largest size. A coupling is the size of eQVzz/h, for the isotope's tabulated quadrupole moment Q (Stone, IAEA, INDC(NDS)-0833, 2021). A site's number counts its element's sites in the structure's order.", "The values leave out spin–orbit coupling.", "The remaining notes are on the crystal's structure and ground state.", "The gap in r²SCAN is typically 20 to 30% too narrow, by our tests."], "caution": "Some of these results are doubtful; see the notes after them.", "structure": {"cell": {"a": 7.097, "b": 7.261, "c": 7.291, "alpha": 63.96, "beta": 88.05, "gamma": 89.13}, "sites": [["Ac", "1a", 0, 0, 0], ["Ac", "1a", 0.0678, 0.5202, 0.4804], ["Ac", "1a", 0.3112, -0.0023, 0.4899], ["Ac", "1a", 0.5774, 0.4375, 0.8499], ["Ge", "1a", 0.1129, 0.4807, 0.9666], ["Ge", "1a", 0.4635, 0.8713, 0.0458], ["Ge", "1a", 0.5804, 0.4351, 0.3521], ["Ge", "1a", 0.8111, 0.0112, 0.498], ["O", "1a", 0.0246, 0.6109, 0.102], ["O", "1a", 0.2479, 0.6184, 0.736], ["O", "1a", 0.2566, 0.2666, 0.0979], ["O", "1a", 0.3064, 0.9642, 0.8492], ["O", "1a", 0.3225, 0.8096, 0.2674], ["O", "1a", 0.3683, 0.3458, 0.4836], ["O", "1a", 0.5597, 0.6198, 0.0927], ["O", "1a", 0.6379, 0.8414, 0.6474], ["O", "1a", 0.6455, 0.0452, 0.9984], ["O", "1a", 0.6751, 0.2242, 0.3109], ["O", "1a", 0.7161, 0.5094, 0.4974], ["O", "1a", 0.931, 0.3878, 0.8661], ["O", "1a", 0.9656, 0.9044, 0.3775], ["O", "1a", 0.972, 0.117, 0.6058]], "relaxed_in": "r²SCAN", "starting_structure": "a guess, made by putting other elements into another crystal's structure, and relaxing or resizing it with learned potentials"}, "values": {"sites": {"Ac1": {"Vzz_1e21_V_per_m2": -35.6, "asymmetry": 0.81}, "Ac2": {"Vzz_1e21_V_per_m2": -35.1, "asymmetry": 0.45}, "Ac3": {"Vzz_1e21_V_per_m2": 39.0, "asymmetry": 0.72}, "Ac4": {"Vzz_1e21_V_per_m2": 33.8, "asymmetry": 0.75}, "Ge1": {"Vzz_1e21_V_per_m2": -5.84, "asymmetry": 0.9, "isotope": "73Ge", "quadrupole_coupling_size_MHz": 27.7, "highest_NQR_line_MHz": 4.3}, "Ge2": {"Vzz_1e21_V_per_m2": 9.9, "asymmetry": 0.32, "isotope": "73Ge", "quadrupole_coupling_size_MHz": 46.9, "highest_NQR_line_MHz": 7.76}, "Ge3": {"Vzz_1e21_V_per_m2": 7.55, "asymmetry": 0.78, "isotope": "73Ge", "quadrupole_coupling_size_MHz": 35.8, "highest_NQR_line_MHz": 5.66}, "Ge4": {"Vzz_1e21_V_per_m2": 9.39, "asymmetry": 0.94, "isotope": "73Ge", "quadrupole_coupling_size_MHz": 44.5, "highest_NQR_line_MHz": 6.86}, "O1": {"Vzz_1e21_V_per_m2": 10.1, "asymmetry": 0.14, "Vzz_axis": "towards a neighbouring Ge", "isotope": "17O", "quadrupole_coupling_size_MHz": 6.26, "highest_NQR_line_MHz": 1.87}, "O2": {"Vzz_1e21_V_per_m2": 7.95, "asymmetry": 0.17, "Vzz_axis": "towards a neighbouring Ge", "isotope": "17O", "quadrupole_coupling_size_MHz": 4.92, "highest_NQR_line_MHz": 1.47}, "O3": {"Vzz_1e21_V_per_m2": 8.04, "asymmetry": 0.16, "Vzz_axis": "towards a neighbouring Ge", "isotope": "17O", "quadrupole_coupling_size_MHz": 4.97, "highest_NQR_line_MHz": 1.48}, "O4": {"Vzz_1e21_V_per_m2": 9.21, "asymmetry": 0.21, "Vzz_axis": "towards a neighbouring Ge", "isotope": "17O", "quadrupole_coupling_size_MHz": 5.7, "highest_NQR_line_MHz": 1.7}, "O5": {"Vzz_1e21_V_per_m2": 8.72, "asymmetry": 0.18, "Vzz_axis": "towards a neighbouring Ge", "isotope": "17O", "quadrupole_coupling_size_MHz": 5.4, "highest_NQR_line_MHz": 1.61}, "O6": {"Vzz_1e21_V_per_m2": 8.73, "asymmetry": 0.18, "Vzz_axis": "towards a neighbouring Ge", "isotope": "17O", "quadrupole_coupling_size_MHz": 5.4, "highest_NQR_line_MHz": 1.61}, "O7": {"Vzz_1e21_V_per_m2": 9.64, "asymmetry": 0.87, "Vzz_axis": "at 26° to its shortest bond (to Ge)", "isotope": "17O", "quadrupole_coupling_size_MHz": 5.97, "highest_NQR_line_MHz": 1.61}, "O8": {"Vzz_1e21_V_per_m2": 9.97, "asymmetry": 0.19, "Vzz_axis": "towards a neighbouring Ge", "isotope": "17O", "quadrupole_coupling_size_MHz": 6.17, "highest_NQR_line_MHz": 1.84}, "O9": {"Vzz_1e21_V_per_m2": 9.33, "asymmetry": 0.12, "Vzz_axis": "towards a neighbouring Ge", "isotope": "17O", "quadrupole_coupling_size_MHz": 5.77, "highest_NQR_line_MHz": 1.73}, "O10": {"Vzz_1e21_V_per_m2": 10.0, "asymmetry": 0.64, "Vzz_axis": "at 27° to its shortest bond (to Ge)", "isotope": "17O", "quadrupole_coupling_size_MHz": 6.2, "highest_NQR_line_MHz": 1.74}, "O11": {"Vzz_1e21_V_per_m2": 9.21, "asymmetry": 0.06, "Vzz_axis": "towards a neighbouring Ge", "isotope": "17O", "quadrupole_coupling_size_MHz": 5.7, "highest_NQR_line_MHz": 1.71}, "O12": {"Vzz_1e21_V_per_m2": 7.08, "asymmetry": 0.12, "Vzz_axis": "towards a neighbouring Ge", "isotope": "17O", "quadrupole_coupling_size_MHz": 4.38, "highest_NQR_line_MHz": 1.31}, "O13": {"Vzz_1e21_V_per_m2": 8.53, "asymmetry": 0.18, "Vzz_axis": "towards a neighbouring Ge", "isotope": "17O", "quadrupole_coupling_size_MHz": 5.28, "highest_NQR_line_MHz": 1.57}, "O14": {"Vzz_1e21_V_per_m2": 8.91, "asymmetry": 0.17, "Vzz_axis": "towards a neighbouring Ge", "isotope": "17O", "quadrupole_coupling_size_MHz": 5.51, "highest_NQR_line_MHz": 1.64}}}, "ground_state": {"method": "r²SCAN", "program": "dft", "energy_above_hull_meV_per_atom": 0, "magnetic_order": "none"}, "notes_on_the_results": {"notes": ["By Löwdin's projections, O1's p orbital along the axis of Vzz holds 1.50 electrons, and the two across it 1.74 each on average; O10's p orbital along the axis of Vzz holds 1.51 electrons, and the two across it 1.76 each on average; O8's p orbital along the axis of Vzz holds 1.51 electrons, and the two across it 1.74 each on average. These counts move charge from anions to cations, so they compare only between sites with like neighbours, and to about 0.03 electron. In our tests such counts followed large changes of a gradient, but not always those of about 10%.", "We haven't compared a gradient at Ac1, Ac2, Ac3 and Ac4 with measurement, so the known error doesn't cover it.", "Where the asymmetry is near 1, Vzz's sign and axis say little."]}, "run_times": {"this_property": ["r²SCAN single point with electric field gradients (22 atoms, 120 k-points): 49 s on 16 vCPUs (Intel Xeon).", "r²SCAN single point (22 atoms, 120 k-points): 45 s on 16 vCPUs (Intel Xeon).", "Together these used 25 vCPU-minutes."]}}